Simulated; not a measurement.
{"formula": "Ba2AgIn", "space_group": "P4/mmm", "property": "orbital make-up of the electronic states", "method": {"name": "r²SCAN, with Löwdin's projections of the states", "program": "our DFT code", "known_error": "In our tests on 61 crystals, our DFT code and VASP agreed within 0.05 eV on a centre and 1 point on a share nine times in ten, but another choice of orbitals often changes a share by 10 to 60% of itself, and typically moves a centre by 0.1 eV, or by 0.3 for an early metal's d and 0.7 for a metal's p."}, "notes": ["Our DFT code projects the states on free atoms' orbitals, made orthogonal by Löwdin's method, and our own script averages over energy, so counts and shares are approximate.", "A shell's centre is the mean energy of the middle 80% of its filled states, over all its element's atoms, and its marks are the means around their 10% and 90% points. Its count includes its share of the bonds, so a formally empty shell has one too.", "Energies are from the Fermi level, and states are counted down to −12 eV, or −17 for Ba 5p, In 5s and In 5p. A shell may have gaps between its marks, so its centre is a mean and needn't be a level. Weight in a distant band can pull a mark far out, and the centre too.", "Densities of states are of both spins, and are converged to about 5%, except beside narrow peaks and in dips. Those at the Fermi level are averaged over about 0.1 eV, so beside a steep edge they take in its tail.", "The rest of the states lies in shells that aren't named, such as most elements' outer s, or in no orbital, as between the atoms. Most metals' empty p shells aren't projected on, so their neighbours' counts and shares take in part of that weight.", "The empty d shell of Ba is projected on for the shares, and not for the counts.", "The d shell of Ba is wide enough to take in part of the neighbours' states, so its weight at the Fermi level can be too high.", "These states are calculated without spin–orbit coupling, which would split Ba 5p and In 5p."], "values": {"filled_shells": {"Ba 5p": {"electrons_per_atom": 6.0, "centre_eV": -14.11, "lower_mark_eV": -14.5, "upper_mark_eV": -13.9}, "Ag 4d": {"electrons_per_atom": 9.9, "centre_eV": -4.65, "lower_mark_eV": -4.8, "upper_mark_eV": -4.5}, "In 5s": {"electrons_per_atom": 1.7, "centre_eV": -4.9, "lower_mark_eV": -5.7, "upper_mark_eV": -3.3}, "In 5p": {"electrons_per_atom": 2.8, "centre_eV": -0.85, "lower_mark_eV": -4.7, "upper_mark_eV": -0.2}}, "states_at_the_fermi_level_per_eV_per_atom": 0.74, "mean_states_per_eV_per_atom_in_ranges_from_the_fermi_level": {"−1.5 to 0 eV": 0.64, "−0.3 to 0 eV": 1.03, "0 to 0.3 eV": 0.6, "0 to 1.5 eV": 0.71}, "shares_at_the_fermi_level_percent": {"Ba 5d": 49, "In 5p": 31, "In 5s": 2, "Ag 4d": 1, "the rest": 19}, "states_at_the_fermi_level_per_eV_per_atom_of_its_element": {"Ba 5d": 0.72, "Ag 4d": 0.019, "In 5s": 0.044, "In 5p": 0.9}}, "structure": {"cell": {"a": 4.07, "c": 8.782}, "sites": [["Ba", "2g", 0, 0, 0.24], ["Ag", "1c", 0.5, 0.5, 0], ["In", "1d", 0.5, 0.5, 0.5]], "relaxed_in": "r²SCAN", "starting_structure": "a calculated one from the Alexandria database"}, "ground_state": {"method": "r²SCAN", "program": "our DFT code", "energy_above_hull_meV_per_atom": 52, "magnetic_order": "none"}, "notes_on_the_results": {"notes": ["Within 1.5 eV of the Fermi level the density of states, per eV and atom and averaged over about 0.1 eV, is highest (1.10) at −0.20 eV. Within 1.5 eV of the Fermi level it is lowest (0.22) at the lower end of that range.", "The remaining notes are on the crystal's structure and ground state.", "The crystal's relaxation began in space group Pmmm with 4 atoms in the primitive cell, and ended within 0.03 Å of the higher symmetry of space group P4/mmm.", "Another structure of this formula, one from Alexandria in space group P2_1/m, lies 20 meV per atom below the crystal."]}, "run_times": {"this_property": ["Our DFT code, r²SCAN single point with density of states, 2 runs (4 atoms, 324 k-points, 2,048-point k-mesh for the density of states): 25 to 30 s each on 4 vCPUs (Intel Xeon).", "Of these, the runs added for the analysis of the shells (methods run: r²SCAN) used 2.0 vCPU-minutes.", "Of these, the runs added for the analysis of the Fermi level (methods run: r²SCAN) used 1.7 vCPU-minutes.", "A calculation may also rest on runs that weren't added for it."]}}